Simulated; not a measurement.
{"formula": "Ca2BeSi2O7", "space_group": "P-42_1m", "property": "lattice thermal conductivity", "of": {"temperature_K": 600}, "method": {"name": "the phonons' Boltzmann equation with three-phonon, four-phonon and isotope scattering, and wave-like tunnelling between branches, on forces from r²SCAN", "program": "The DFT code, phono3py 4.13 and FourPhonon 1.3, with our own scripts for the force constants", "known_error": "In our test of r²SCAN near 300 K on 7 crystals with such strongly damped phonons, it was typically a factor of 1.4 from the measured value, and mostly too low."}, "notes": ["The conductivity is a mean over directions, for the perfect lattice as it is at 0 K, whether or not that survives to this temperature.", "The force constants were fitted to the forces in 58 randomly displaced supercells, with Born charges found by perturbation theory with r²SCAN.", "The strongest bonds set the cubic forces' share, which says little of a loosely held atom.", "The carriers' medians are weighted by the heat that each mode carries, and that of the free path needn't be the product of the other two. These medians follow whichever modes still carry the heat, so more scattering can raise them.", "Branches are counted from the lowest at each wavevector.", "The phonons' mesh has 225 wavevectors, and a listed mode's share of the heat is that of all its equivalent wavevectors together. The modes nearest Γ also stand for the longer waves that the mesh misses, so their shares, and those of the lowest frequencies, depend on the mesh. The four-phonon rates are sampled at random, so the lifetime and share of a mode that is scattered mostly that way can be far off.", "Tunnelling between branches is in the conductivity, and is left out of the shares of the heat and of the medians.", "An element's sites are numbered in the order in which the structure lists them.", "Wavevectors q are in the reciprocal axes of the conventional cell.", "The remaining notes are on the crystal's structure and ground state.", "The gap in r²SCAN is typically 20 to 30% too narrow, by our tests."], "caution": "Some of these results are doubtful; see the notes after them.", "values": {"conductivity_W_per_m_K": 2.3, "conductivity_by_axis_W_per_m_K": {"a": 2.6, "b": 2.6, "c": 1.7}, "isotopically_pure_conductivity_W_per_m_K": 2.3, "conductivity_in_100_nm_grains_W_per_m_K": 2.1, "conductivity_by_axis_within_one_100_nm_grain_W_per_m_K": {"a": 2.4, "b": 2.4, "c": 1.5}, "frequency_below_which_heat_is_carried_in_100_nm_grains_cm-1": {"50%": 104, "90%": 615}, "percent_of_heat_by_the_lowest_three_branches_in_100_nm_grains": 48, "lattice_thermal_diffusivity_mm2_per_s": 0.72, "isochoric_heat_capacity_MJ_per_m3_K": 3.17, "heat_carriers": {"median_free_path_nm": 4.4, "median_speed_km_per_s": 3.7, "median_lifetime_ps": 0.98, "percent_of_heat_capacity_that_carries_half_the_heat": 0.64}, "frequency_below_which_heat_is_carried_cm-1": {"50%": 89, "90%": 588}, "percent_of_heat_by_frequency_cm-1": {"0 to 100": 54, "100 to 200": 16, "200 to 300": 7, "300 to 400": 5, "400 to 500": 5, "500 to 600": 4, "600 to 700": 2, "700 to 800": 2, "800 to 900": 0, "900 to 1000": 2, "over 1000": 4}, "percent_of_heat_by_branch": {"1": 13, "2": 25, "3": 16, "4": 1, "5": 5, "6": 2, "7 to 72": 38}, "modes_that_carry_the_most_heat": [{"branch": 2, "at": "q = (1/5, 0, 0)", "equivalent_wavevectors": 4, "frequency_cm-1": 48, "speed_km_per_s": 4.9, "lifetime_ps": 9.9, "percent_of_heat": 9.6}, {"branch": 3, "at": "q = (0, 0, 1/9)", "equivalent_wavevectors": 2, "frequency_cm-1": 61, "speed_km_per_s": 8.0, "lifetime_ps": 7.2, "percent_of_heat": 7.0}, {"branch": 3, "at": "q = (1/5, 0, 0)", "equivalent_wavevectors": 4, "frequency_cm-1": 73, "speed_km_per_s": 7.1, "lifetime_ps": 3.0, "percent_of_heat": 6.1}, {"branch": 2, "at": "q = (1/5, 0, 1/9)", "equivalent_wavevectors": 8, "frequency_cm-1": 57, "speed_km_per_s": 4.6, "lifetime_ps": 4.2, "percent_of_heat": 5.6}, {"branch": 1, "at": "q = (1/5, 0, 1/9)", "equivalent_wavevectors": 8, "frequency_cm-1": 56, "speed_km_per_s": 4.4, "lifetime_ps": 4.2, "percent_of_heat": 5.2}, {"branch": 2, "at": "q = (1/5, 1/5, 1/9)", "equivalent_wavevectors": 8, "frequency_cm-1": 67, "speed_km_per_s": 4.3, "lifetime_ps": 3.4, "percent_of_heat": 3.6}, {"branch": 5, "at": "q = (1/5, 1/5, 0)", "equivalent_wavevectors": 4, "frequency_cm-1": 104, "speed_km_per_s": 6.1, "lifetime_ps": 1.8, "percent_of_heat": 2.2}, {"branch": 1, "at": "q = (1/5, 0, 0)", "equivalent_wavevectors": 4, "frequency_cm-1": 35, "speed_km_per_s": 3.7, "lifetime_ps": 3.0, "percent_of_heat": 1.6}], "heat_capacity_weighted_anharmonic_linewidth_percent_of_frequency": 5.5, "cubic_forces_at_classical_thermal_displacements_percent_of_harmonic": 19, "four_phonon_percent_of_heat_carrying_phonons_scattering": 26, "tunnelling_percent_of_conductivity": 41}, "structure": {"cell": {"a": 7.411, "c": 4.984}, "sites": [["Ca", "4e", 0.164, 0.664, 0.4872], ["Be", "2a", 0, 0, 0], ["Si", "4e", 0.3526, 0.8526, 0.0397], ["O", "2c", 0, 0.5, 0.8338], ["O", "4e", 0.3598, 0.8598, 0.7185], ["O", "8f", 0.0863, 0.1647, 0.8185]], "relaxed_in": "r²SCAN", "starting_structure": "a measured one from the Crystallography Open Database"}, "ground_state": {"method": "r²SCAN", "program": "dft", "energy_above_hull_meV_per_atom": 0, "magnetic_order": "none"}, "notes_on_the_results": {"notes": ["The conductivity would be 27% higher without four-phonon scattering, and unchanged in the relaxation-time approximation.", "Our own correction for the longest sound waves, which phono3py's mesh samples poorly, gives 10% of the conductivity.", "The grains' walls are taken to scatter every phonon. The conductivity in grains includes 0.95 W/(m K) of tunnelling, which was calculated again with the walls' scattering added to the modes' widths. The values by axis within one grain include tunnelling.", "Tunnelling isn't calculated again for the mean values without four-phonon scattering and with one isotope of each element, but is held at 0.95 W/(m K).", "By the fitted force constants, the lowest optical mode at Γ is 94 cm⁻¹, moving the atoms mostly perpendicular to c, with 94% of its kinetic energy on Ca; and the lowest mode of the waves that double the cell, at X, is 69 cm⁻¹, with 54% of its kinetic energy on O (35% on O3 and 10% on O1), 32% on Ca and 12% on Si. A mode can be low because its atoms are heavy, so these shares needn't show which atom is held most loosely.", "At 600 K its phonons are strongly damped. Heat then also shifts their frequencies, which is left out, and can change the value by a third or more.", "A separate calculation of its harmonic spectrum, by frozen waves, found no imaginary mode at its own wavevectors."]}, "run_times": {"this_property": ["Drawing of randomly displaced supercells: 3 s on 4 vCPUs (Intel Xeon).", "r²SCAN single point, 60 runs: from 7 s (72 atoms, 6 k-points) to 40 s (120 atoms, 2×2×2 k-mesh) on 16 vCPUs, summing to 13 min.", "r²SCAN single point, 2 runs (72 atoms, 4 k-points): 15 to 16 s each on 4 vCPUs (AMD EPYC).", "r²SCAN DFPT permittivity and Born charges with their ground state (24 atoms, 45 k-points, further k-points of its own for the field's response): 21 s on 4 vCPUs (AMD EPYC).", "phono3py and FourPhonon, phonon Boltzmann transport with three-phonon scattering and randomly sampled four-phonon processes, after a fit of force constants to given forces (24 atoms, 225 three-phonon q-points): 2.9 min on 16 vCPUs (AMD EPYC).", "Together these used 4.3 vCPU-hours."]}}